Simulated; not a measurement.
{"formula": "Ba3Sb2F", "space_group": "Cmcm", "property": "relaxed structure and formation energy", "method": {"name": "r²SCAN+rVV10", "program": "dft"}, "notes": ["A learned potential took the relaxation's first steps, and DFT finished it. No distortion of lower symmetry was looked for, except any that an order of spins or orbitals brings, so the crystal may be unstable against one.", "The values with spin–orbit coupling rest on a further run, with no atom moved. All the others leave it out.", "The hull is built from a list of measured and predicted phases of these elements, in the same method. Most of those were relaxed by a learned potential and then loosely by DFT, which in a few left the potential's cell as it was.", "The states at the Fermi level are averaged over about 0.1 eV.", "A label such as Ba1 counts that element's sites, in the structure's order.", "The formation energy is relative to bcc Ba, rhombohedral Sb and F₂ molecules.", "Our list of phases has no other structure of this formula, so none was compared."], "structure": {"cell": {"a": 4.586, "b": 24.308, "c": 7.396}, "sites": [["Ba", "4c", 0, 0.2143, 0.25], ["Ba", "8f", 0, 0.4137, 0.0159], ["Sb", "4c", 0, 0.0082, 0.25], ["Sb", "4c", 0, 0.8237, 0.25], ["F", "4c", 0, 0.6555, 0.25]], "relaxed_in": "r²SCAN+rVV10", "before_relaxation": {"source": "a calculated one from the Alexandria database", "space_group": "Cmcm", "cell": {"a": 4.592, "b": 24.851, "c": 7.529}, "sites": [["Ba", "4c", 0, 0.2153, 0.25], ["Ba", "8f", 0, 0.4143, 0.0145], ["Sb", "4c", 0, 0.0069, 0.25], ["Sb", "4c", 0, 0.8239, 0.25], ["F", "4c", 0, 0.6551, 0.25]]}}, "values": {"formation_energy_eV_per_atom": -1.977, "energy_above_hull_meV_per_atom": 65, "cohesive_energy_eV_per_atom": 4.17, "band_gap_eV": 0.0, "states_at_fermi_level_per_eV_per_atom": 0.27, "unenhanced_sommerfeld_coefficient_mJ_per_K2_per_mol_of_atoms": 0.64, "density_g_per_cm3": 5.43, "volume_Å3_per_atom": 34.35, "magnetic_order": "none", "formation_energy_with_spin_orbit_eV_per_atom": -1.981, "band_gap_with_spin_orbit_eV": 0.0, "states_at_fermi_level_with_spin_orbit_per_eV_per_atom": 0.28, "dimensions_of_bonding": 3, "is_polar": false, "nearest_neighbours_Å": {"Ba–F": 2.59, "Ba–Sb": 3.51}, "neighbours": {"Ba1": "2 F at 2.70 Å (116° apart) and 4 Sb (2 at 3.51 and 2 at 3.81 Å)", "Ba2": "1 F at 2.59 Å, 1 Ba at 3.46 Å and 6 Sb (2 at 3.57, 2 at 3.61 and 2 at 3.68 Å)", "Sb1": "8 Ba (4 at 3.57 and 4 at 3.68 Å)", "Sb2": "8 Ba (2 at 3.51, 4 at 3.61 and 2 at 3.81 Å)", "F": "4 Ba (2 at 2.59 and 2 at 2.70 Å) [FBa₄ tetrahedron, angles 99 to 116°]"}, "shortest_distances_of_other_pairs_Å": {"Sb–Sb": 3.72}, "lowest_mixture_of_other_formulas": [{"formula": "Ba5Sb4", "space_group": "Cmce", "share_of_atoms": 0.75, "formation_energy_eV_per_atom": -1.316, "structure_is_from": "the Materials Project"}, {"formula": "BaF2", "space_group": "Fm-3m", "share_of_atoms": 0.25, "formation_energy_eV_per_atom": -4.222, "structure_is_from": "the Materials Project"}], "energy_above_that_mixture_meV_per_atom": 65}, "notes_on_the_results": {"notes": ["No moments survive from a start with parallel spins.", "Its electrons could fill whole bands, but these overlap the next by at least 0.74 eV."], "on_the_method": {"known_error": "On compounds with a large volume per atom in our tests, it missed measured formation enthalpies by 0.06 eV per atom and volumes by 1.7% on average. Its competing phases and elements may have used any of our builds. Put on one zero, their energies agreed within 0.13 meV per atom in nine of ten, but about one magnetic run in fifty ended in another state."}}, "run_times": {"relaxation_and_ground_state": ["The learned potential PET-MAD, first guess at the structure, which DFT may not use (12 atoms): 10 s on 4 vCPUs (AMD EPYC).", "r²SCAN+rVV10 single point (12 atoms, 20 k-points, spin-polarised): 39 s on 4 vCPUs (Intel Xeon).", "r²SCAN+rVV10 single point, 3 runs (12 atoms): from 7 s (135 k-points, light settings) to 17 s (135 k-points, spin-polarised, light settings) on 16 vCPUs, summing to 33 s.", "r²SCAN+rVV10 relaxation (12 atoms, 135 k-points, 6 steps): 28 s on 16 vCPUs (Intel Xeon).", "r²SCAN+rVV10 single point with band energies (12 atoms, 120 k-points, bands at 123 k-points): 12 s on 16 vCPUs (AMD EPYC).", "r²SCAN+rVV10 single point with density of states (12 atoms, 80 k-points, 640-point k-mesh for the density of states): 16 s on 16 vCPUs (Intel Xeon).", "r²SCAN+rVV10+SOC single point with density of states (12 atoms, 80 k-points, 640-point k-mesh for the density of states): 42 s on 16 vCPUs (AMD EPYC).", "Together these used 38 vCPU-minutes."]}}